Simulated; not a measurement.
{"formula": "Sb2(PO4)3", "space_group": "R-3", "property": "a calculation that gave no result", "of": {"calculation": "the phonons' Boltzmann equation", "settings": {"functional": "r2SCAN", "temperature": 300, "grain": 100}}, "method": {"name": "the phonons' Boltzmann equation, for the crystal as relaxed in r²SCAN", "program": "dft"}, "notes": ["The remaining notes are on the crystal's structure and ground state.", "r²SCAN can choose the wrong magnetic order, or give one to a crystal that really has none."], "caution": "The crystal's structure or ground state is in some doubt; see the notes after the results.", "structure": {"cell": {"a": 8.367, "c": 22.807}, "sites": [["Sb", "6c", 0, 0, 0.1416], ["Sb", "6c", 0, 0, 0.3456], ["P", "18f", 0.0042, 0.2983, 0.2512], ["O", "18f", 0.0265, 0.232, 0.1915], ["O", "18f", 0.0454, 0.836, 0.0842], ["O", "18f", 0.0822, 0.8624, 0.7037], ["O", "18f", 0.0851, 0.8655, 0.3946]], "relaxed_in": "r²SCAN", "starting_structure": "a calculated one from the Materials Project"}, "ground_state": {"method": "r²SCAN", "program": "dft", "energy_above_hull_meV_per_atom": 35, "magnetic_order": "ferromagnetic", "kind_of_order_is_decided_in_this_method": false}, "notes_on_the_results": {"notes": ["The conductivity isn't settled, since in 6 of the 24 pairs of displaced supercells the electrons settled with other magnetic moments than the crystal's at rest.", "The remaining notes are on the crystal's structure and ground state.", "The magnetic order is undecided, since the lowest states are too close to rank with confidence.", "The gap depends on the order: in r²SCAN and on the same k-points, another state, with opposed spins and no net moment, has a gap that is 0.14 eV wider.", "In r²SCAN, a gap as narrow as this crystal's is often half the real one, or less.", "By the formula's charges, its Sb has a partly filled s shell, so in the real crystal those ions may split into two valences, and have no moments. In our tests the lowest forms of BaBiO₃, SrBiO₃ and BiO₂ had two Bi sites and no moments."]}, "run_times": {"this_calculation": ["Drawing of randomly displaced supercells: 3 s on 4 vCPUs (AMD EPYC).", "r²SCAN single point, 52 runs (spin-polarised): from 65 s (102 atoms, 12 k-points) to 8.0 min (170 atoms, 24 k-points) on 16 vCPUs, summing to 2.7 h.", "Together these used 43 vCPU-hours."]}}